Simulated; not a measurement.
{"property": "core-level binding energies and their shifts (XPS)", "surface": "hydroxylated bixbyite In₂O₃(111), with 3.4 bridging OH per nm²", "species": "Hf(NEtMe)4 (tetrakis(ethylmethylamido)hafnium), after a reaction on the surface. It has become C12H33HfN4 (with H from the slab, bonded to the surface's O). Within the slab 1 In–O and 1 O–H bonds opened.", "structure_from": "r²SCAN+rVV10 in our DFT code relaxed it, after a search with a learned potential. That search was for the whole adsorbate and met this product on the way, so other products may lie lower, and the barrier to it wasn't calculated. In that functional it lies at -2.21 eV from the clean slab and the free adsorbate.", "series": ["Core levels of the products of the adsorption of compounds of Hf on hydroxylated bixbyite In₂O₃(111), with 3.4 bridging OH per nm², changing the ligands", "Core levels of the products of the adsorption of Hf(NEtMe)4 on hydroxylated crystalline oxides, changing the oxide", "Core levels of the products of the adsorption of Hf(NEtMe)4 on bixbyite In₂O₃(111), changing how the surface is ended"], "slab": "The slab was cut from the bulk crystal, with 3 trilayers, of which the lowest is held. Water was split on it, at places that were sought with the learned potential PET-MAD and ranked in r²SCAN+rVV10. Its back has the same ending, which is held too. Here its cell has 44 H, 78 O, 48 In, Hf, 12 C and 4 N in all, on 1.78 nm², which makes 0.56 of the added species per nm².", "definition": "A binding energy is the energy that takes one electron out of that atom's core shell, with the other electrons relaxed and the nuclei held, as in the main line of an X-ray photoelectron spectrum (XPS). It counts from the clean face's vacuum level, with the substrate's own lines held where they are on the clean face, as spectra are aligned in practice. A measured spectrum counts from the sample's Fermi level, and so lies several eV lower, so it's the distances between the lines here, the substrate's included, that compare with one. A shift is this line less the other, so that a positive one is a higher binding energy. Its initial-state part is the change in the depth of the shell's Kohn–Sham level without a hole, and its final-state part is the rest, which is negative where the hole is better screened. Satellites, multiplets and vibrations are left out.", "method": "Plane-wave PAW DFT in VASP 6.6.1, in r²SCAN, HSE06 and PBEsol, all on that one structure, with a cutoff of 450 eV, real-space projectors, Gaussian smearing of 0.05 eV, the Γ point, and the Coulomb kernel cut off across the vacuum. The PAW files are H, O, In_d, Hf_sv_GW, C and N_GW. Each energy is the difference of two self-consistent total energies, with and without the hole (ΔSCF). The hole is spherical and has no spin, and the rest of the core is frozen. The runs have no spin. The electron leaves the slab. Our own classical correction turns the thin slab, with a hole in every cell, into a thick solid with one hole. It treats the hole as a charge in a layered dielectric (after Komsa and Pasquarello, Phys. Rev. Lett. 110, 095505, 2013), whose permittivity is the slab's own answer to a field in r²SCAN. With a hole the bands' fillings are held, with few or no empty bands, so VASP's warnings of too few bands and of their order are expected. The energy is minimised until a step gains under 3 meV, or for at most 16 steps (twice, if those still gain over 30), in PBEsol from the ground state's orbitals, and then in each other functional from the last one's. That aims at the state which grows out of the ground state, though where the hole pulls an empty level down, electrons can drift into it. Charges are Bader's, from critic2, and count the hole's own. They're only a rough guide to a shift, since a hole makes its atom's basin swell, and the border between two atoms of one element moves easily. So a species' gain of Bader electrons overstates what the hole draws from the slab, most of all where its atom is bonded to the surface. A bond here is a distance within about 0.4 Å of the sum of two covalent radii.", "scale": "The calculation gives only differences, so each functional is made to match one measured line of each element, which no shift depends on: Hf 4f7/2 at 14.2 eV from the Fermi level in hafnium (as given by the X-Ray Data Booklet), with HSE06 made to match r²SCAN on HfCl4 gas instead; N 1s at 405.52 eV in NH3 gas (as given by Jana and Herbert, 2023); C 1s at 290.84 eV in CH4 gas (as given by Wang and Chong, 2025); O 1s at 539.9 eV in H2O gas (as given by Ozaki et al., 2016); In 3d5/2 at 443.9 eV from the Fermi level in indium (as given by the X-Ray Data Booklet), with HSE06 made to match r²SCAN on InMe3 gas instead. ", "known_errors": "Our lab check was on OH, water and small molecules on oxides, half of them on TiO₂. r²SCAN missed 14 measured shifts between two lines of one element in one sample by 0.30 eV on average, or 11% of their mean size (HSE06 by 0.31 eV and PBEsol by 0.29 eV), and by 1.1 at most, and had the right sign in 14 of the 14 of 0.2 eV or more. It missed 4 distances between lines of unlike elements by 0.34 eV on average, or 0.16% (HSE06 by 0.26 eV and PBEsol by 0.53 eV), and by 0.5 at most. That met our own marks. It had no case like this one, with such a species on this sort of substrate, so these values' errors may be larger. A transition metal's own line in a compound is less sure: r²SCAN missed 6 measured shifts of Ti, Cr, Fe and Co between gases by 0.45 eV on average, or 18% (HSE06 by 0.30 eV). The scale of Hf and In is set in a metallic crystal, and carries over to other materials less well. On such scales r²SCAN's binding energies of gases were off from measurements by -0.1 to +0.1 eV for Sn, -1.2 to -0.3 eV for Ti, -1.1 to -0.3 eV for Cr, +0.3 to +0.4 eV for Fe and +0.2 to +0.9 eV for Co (at most 0.3%), and no other element was tested. A distance between such a line and another element's has that error too, and shifts between like compounds should be surer. On the molecules by which we chose the PAW files, r²SCAN's shifts differed on average from those of all-electron PySCF, whose whole core relaxes, by 0.04 eV for Hf (2%; 3 molecules; 0.25 eV in the final-state part alone), 0.04 eV for N (1%; 8 molecules; 0.02 eV in the final-state part alone), 0.05 eV for C (1%; 10 molecules; 0.03 eV in the final-state part alone), 0.03 eV for O (2%; 8 molecules; 0.05 eV in the final-state part alone) and 0.04 eV for In (2%; 3 molecules; 0.08 eV in the final-state part alone). In tests on a few insulators and semiconductors, a line moved by 0.03 eV on average and 0.16 at most with the holes twice as far apart, at the same coverage (21 holes, in PBEsol); by 0.03 eV on average and 0.10 at most with a thicker slab (9 holes, in PBEsol); by 0.01 eV on average and 0.08 at most with a finer k-mesh (15 holes, in PBEsol); by 0.03 eV on average and 0.13 at most with a cutoff of 600 eV and exact projectors (9 holes, in r²SCAN). Between our thin slabs of one compound, the distance of the substrate's own lines from each other varies by up to about 0.4 eV (0.7 in SrTiO₃). No shift of a surface species from a free molecule was checked against measurements, and such a one also has the error of the face's vacuum level. The lines are for this coverage, and include the field of the species in the other cells. In three PBEsol tests outside metals, a quarter of the coverage moved a line by 0.14 to 0.37 eV, or 14 to 27% of the species' change to the vacuum level. A line also depends on its structure: bonds 0.02 Å shorter moved one molecule's Hf 4f by 0.22 eV.", "substrate": {"about": "Its own lines are of a hole on one atom near the clean slab's middle, which is only 4 Å under its outermost atoms, moved by their initial-state shifts to the mean of that element's atoms there.", "binding_energy_eV": {"In 3d5/2": {"r²SCAN": 448.24, "HSE06": 448.26, "PBEsol": 448.19}, "O 1s": {"r²SCAN": 533.87, "HSE06": 533.83, "PBEsol": 534.06}}, "standard_deviation_of_those_atoms'_levels_in_r²SCAN_eV": {"In": 0.26, "O": 0.22}, "electronic_permittivity_in_the_slab's_middle_in_r²SCAN": 4.3, "change_of_the_vacuum_level_from_the_clean_face's_in_r²SCAN_eV": -0.31}, "lines": [{"line": "Hf 4f7/2", "atom": "Hf1", "which_is": "Hf in C12H33HfN4, bonded to 4 N, and to O of the surface", "atoms_like_it_with_itself": 1, "bond_lengths_ang": {"N": [2.05, 2.07, 2.11, 2.35], "surface O": [2.11]}, "height_over_the_clean_face's_outermost_heavy_atom_ang": 2.0, "binding_energy_eV": {"r²SCAN": 20.38, "HSE06": 20.39, "PBEsol": 20.03}, "shifts": [{"from": "free Hf(NEtMe)4's Hf bonded to 4 N", "eV": {"r²SCAN": 0.25, "HSE06": 0.27, "PBEsol": 0.17}, "initial-state_part_in_r²SCAN_eV": 1.11, "final-state_part_in_r²SCAN_eV": -0.86}], "in_r²SCAN": {"bader_charge_without_and_with_the_hole_e": [2.41, 2.41], "species'_gain_of_bader_electrons_with_the_hole": 0.22, "correction_for_the_hole's_images_already_included_eV": 2.21}}, {"line": "N 1s", "atom": "N2", "which_is": "N in C12H33HfN4, bonded to 2 C and Hf", "atoms_like_it_with_itself": 2, "bond_lengths_ang": {"C": [1.45, 1.46], "Hf": [2.07]}, "height_over_the_clean_face's_outermost_heavy_atom_ang": 4.0, "binding_energy_eV": {"r²SCAN": 402.22, "HSE06": 402.28, "PBEsol": 402.37}, "shifts": [{"from": "free Hf(NEtMe)4's N bonded to 2 C and Hf", "eV": {"r²SCAN": -0.53, "HSE06": -0.53, "PBEsol": -0.56}, "initial-state_part_in_r²SCAN_eV": 0.23, "final-state_part_in_r²SCAN_eV": -0.76}], "in_r²SCAN": {"bader_charge_without_and_with_the_hole_e": [-1.28, -1.2], "species'_gain_of_bader_electrons_with_the_hole": 0.16, "range_of_the_like_atoms'_initial-state_shifts_from_this_one_eV": [0.0, 0.19], "correction_for_the_hole's_images_already_included_eV": 2.36}}, {"line": "N 1s", "atom": "N3", "which_is": "N in C12H33HfN4, bonded to 2 C and Hf", "atoms_like_it_with_itself": 1, "bond_lengths_ang": {"C": [1.47, 1.47], "Hf": [2.11]}, "height_over_the_clean_face's_outermost_heavy_atom_ang": 1.0, "binding_energy_eV": {"r²SCAN": 402.57, "HSE06": 402.64, "PBEsol": 402.68}, "shifts": [{"from": "free Hf(NEtMe)4's N bonded to 2 C and Hf", "eV": {"r²SCAN": -0.18, "HSE06": -0.17, "PBEsol": -0.25}, "initial-state_part_in_r²SCAN_eV": 0.99, "final-state_part_in_r²SCAN_eV": -1.17}], "in_r²SCAN": {"bader_charge_without_and_with_the_hole_e": [-1.29, -1.21], "species'_gain_of_bader_electrons_with_the_hole": 0.19, "correction_for_the_hole's_images_already_included_eV": 2.09}}, {"line": "C 1s", "atom": "C4", "which_is": "C in C12H33HfN4, bonded to 2 H, N and C", "atoms_like_it_with_itself": 2, "bond_lengths_ang": {"H": [1.1, 1.1], "N": [1.46], "C": [1.52]}, "height_over_the_clean_face's_outermost_heavy_atom_ang": 2.3, "binding_energy_eV": {"r²SCAN": 289.96, "HSE06": 290.0, "PBEsol": 289.95}, "shifts": [{"from": "free Hf(NEtMe)4's C bonded to 2 H, N and C", "eV": {"r²SCAN": -0.86, "HSE06": -0.85, "PBEsol": -0.88}, "initial-state_part_in_r²SCAN_eV": 0.11, "final-state_part_in_r²SCAN_eV": -0.97}], "in_r²SCAN": {"bader_charge_without_and_with_the_hole_e": [0.35, -0.73], "species'_gain_of_bader_electrons_with_the_hole": 0.11, "correction_for_the_hole's_images_already_included_eV": 2.21}}, {"line": "C 1s", "atom": "C5", "which_is": "C in C12H33HfN4, bonded to 2 H, N and C", "atoms_like_it_with_itself": 2, "bond_lengths_ang": {"H": [1.09, 1.09], "N": [1.49], "C": [1.52]}, "height_over_the_clean_face's_outermost_heavy_atom_ang": 2.2, "binding_energy_eV": {"r²SCAN": 290.39, "HSE06": 290.44, "PBEsol": 290.36}, "shifts": [{"from": "free Hf(NEtMe)4's C bonded to 2 H, N and C", "eV": {"r²SCAN": -0.43, "HSE06": -0.42, "PBEsol": -0.47}, "initial-state_part_in_r²SCAN_eV": 0.5, "final-state_part_in_r²SCAN_eV": -0.93}], "in_r²SCAN": {"bader_charge_without_and_with_the_hole_e": [0.3, -0.78], "species'_gain_of_bader_electrons_with_the_hole": 0.12, "range_of_the_like_atoms'_initial-state_shifts_from_this_one_eV": [0.0, 0.1], "correction_for_the_hole's_images_already_included_eV": 2.19}}, {"line": "N 1s", "atom": "N6", "which_is": "N in C12H33HfN4, bonded to H, 2 C and Hf", "atoms_like_it_with_itself": 1, "bond_lengths_ang": {"H": [1.05], "C": [1.48, 1.49], "Hf": [2.35]}, "hydrogen_bonds": ["donated to O, 1.74 Å from the H"], "height_over_the_clean_face's_outermost_heavy_atom_ang": 2.0, "binding_energy_eV": {"r²SCAN": 404.06, "HSE06": 404.15, "PBEsol": 404.12}, "shifts": [{"from": "free Hf(NEtMe)4's N bonded to 2 C and Hf", "eV": {"r²SCAN": 1.31, "HSE06": 1.34, "PBEsol": 1.18}, "initial-state_part_in_r²SCAN_eV": 1.8, "final-state_part_in_r²SCAN_eV": -0.49}], "in_r²SCAN": {"bader_charge_without_and_with_the_hole_e": [-1.24, -1.23], "species'_gain_of_bader_electrons_with_the_hole": 0.14, "correction_for_the_hole's_images_already_included_eV": 2.18}}, {"line": "C 1s", "atom": "C7", "which_is": "C in C12H33HfN4, bonded to 3 H and N", "atoms_like_it_with_itself": 3, "bond_lengths_ang": {"H": [1.09, 1.1, 1.1], "N": [1.46]}, "height_over_the_clean_face's_outermost_heavy_atom_ang": 2.5, "binding_energy_eV": {"r²SCAN": 289.97, "HSE06": 289.99, "PBEsol": 289.93}, "shifts": [{"from": "free Hf(NEtMe)4's C bonded to 3 H and N (the mean of 4 such atoms, at 290.79 eV in r²SCAN, which lie from 290.73 to 290.92)", "eV": {"r²SCAN": -0.82, "HSE06": -0.82, "PBEsol": -0.83}, "initial-state_part_in_r²SCAN_eV": 0.13, "final-state_part_in_r²SCAN_eV": -0.95}], "in_r²SCAN": {"bader_charge_without_and_with_the_hole_e": [0.3, -0.78], "species'_gain_of_bader_electrons_with_the_hole": 0.13, "range_of_the_like_atoms'_initial-state_shifts_from_this_one_eV": [-0.01, 0.09], "correction_for_the_hole's_images_already_included_eV": 2.22}}, {"line": "C 1s", "atom": "C8", "which_is": "C in C12H33HfN4, bonded to 3 H and N", "atoms_like_it_with_itself": 1, "bond_lengths_ang": {"H": [1.09, 1.09, 1.09], "N": [1.48]}, "height_over_the_clean_face's_outermost_heavy_atom_ang": 2.9, "binding_energy_eV": {"r²SCAN": 290.62, "HSE06": 290.65, "PBEsol": 290.52}, "shifts": [{"from": "free Hf(NEtMe)4's C bonded to 3 H and N (the mean of 4 such atoms, at 290.79 eV in r²SCAN, which lie from 290.73 to 290.92)", "eV": {"r²SCAN": -0.17, "HSE06": -0.16, "PBEsol": -0.24}, "initial-state_part_in_r²SCAN_eV": 0.61, "final-state_part_in_r²SCAN_eV": -0.78}], "in_r²SCAN": {"bader_charge_without_and_with_the_hole_e": [0.28, -0.81], "species'_gain_of_bader_electrons_with_the_hole": 0.11, "correction_for_the_hole's_images_already_included_eV": 2.25}}, {"line": "C 1s", "atom": "C9", "which_is": "C in C12H33HfN4, bonded to 3 H and C", "atoms_like_it_with_itself": 4, "bond_lengths_ang": {"H": [1.09, 1.09, 1.09], "C": [1.52]}, "height_over_the_clean_face's_outermost_heavy_atom_ang": 2.5, "binding_energy_eV": {"r²SCAN": 289.43, "HSE06": 289.45, "PBEsol": 289.39}, "shifts": [{"from": "free Hf(NEtMe)4's C bonded to 3 H and C", "eV": {"r²SCAN": -0.68, "HSE06": -0.67, "PBEsol": -0.72}, "initial-state_part_in_r²SCAN_eV": 0.28, "final-state_part_in_r²SCAN_eV": -0.96}], "in_r²SCAN": {"bader_charge_without_and_with_the_hole_e": [-0.05, -1.12], "species'_gain_of_bader_electrons_with_the_hole": 0.09, "range_of_the_like_atoms'_initial-state_shifts_from_this_one_eV": [-0.01, 0.08], "correction_for_the_hole's_images_already_included_eV": 2.22}}, {"line": "O 1s", "atom": "O10", "which_is": "surface O bonded to H and In, and to Hf of the species", "atoms_like_it_with_itself": 1, "bond_lengths_ang": {"H": [0.96], "In": [2.21], "species Hf": [2.11]}, "height_over_the_clean_face's_outermost_heavy_atom_ang": 0.5, "binding_energy_eV": {"r²SCAN": 535.88, "HSE06": 535.86, "PBEsol": 535.83}, "shifts": [{"from": "the substrate's own line", "eV": {"r²SCAN": 2.01, "HSE06": 2.04, "PBEsol": 1.78}, "initial-state_part_in_r²SCAN_eV": 0.94, "final-state_part_in_r²SCAN_eV": 1.07}], "in_r²SCAN": {"bader_charge_without_and_with_the_hole_e": [-1.3, -0.85], "correction_for_the_hole's_images_already_included_eV": 2.06}}, {"line": "In 3d5/2", "atom": "In11", "which_is": "surface In bonded to 5 O", "atoms_like_it_with_itself": 1, "bond_lengths_ang": {"O": [2.11, 2.13, 2.14, 2.18, 2.24]}, "height_over_the_clean_face's_outermost_heavy_atom_ang": -1.5, "doubt": "Its energy was slow to settle, probably as electrons drifted into a level that the hole pulls down. So every functional's value may include some or all of that transfer, and a measured line may be split, or lie higher. ", "binding_energy_eV": {"r²SCAN": 448.68, "HSE06": 448.76, "PBEsol": 448.58}, "shifts": [{"from": "the substrate's own line", "eV": {"r²SCAN": 0.44, "HSE06": 0.5, "PBEsol": 0.39}, "initial-state_part_in_r²SCAN_eV": 0.49, "final-state_part_in_r²SCAN_eV": -0.05}], "in_r²SCAN": {"bader_charge_without_and_with_the_hole_e": [1.86, 2.25], "correction_for_the_hole's_images_already_included_eV": 1.88}}, {"line": "O 1s", "atom": "O12", "which_is": "surface O bonded to 3 In", "atoms_like_it_with_itself": 1, "bond_lengths_ang": {"In": [2.13, 2.19, 2.22]}, "hydrogen_bonds": ["accepted from N, 1.74 Å from the H"], "height_over_the_clean_face's_outermost_heavy_atom_ang": -0.4, "binding_energy_eV": {"r²SCAN": 533.46, "HSE06": 533.4, "PBEsol": 533.69}, "shifts": [{"from": "the substrate's own line", "eV": {"r²SCAN": -0.41, "HSE06": -0.43, "PBEsol": -0.37}, "initial-state_part_in_r²SCAN_eV": -0.35, "final-state_part_in_r²SCAN_eV": -0.06}], "in_r²SCAN": {"bader_charge_without_and_with_the_hole_e": [-1.26, -0.81], "correction_for_the_hole's_images_already_included_eV": 1.93}}], "agreement_of_the_functionals": {"shifts_whose_sign_they_agree_on": 12, "shifts_whose_sign_they_disagree_on": 0, "their_mean_span": "0.09 eV, or 13% of the shifts' mean size"}, "clean_face's_top_atoms'_binding_energies_in_r²SCAN_eV": ["O bonded to H and 2 In, 0.0 Å deep: 535.39", "In bonded to 6 O, 1.2 Å deep: 448.66", "O bonded to H and 3 In, 0.3 Å deep: 536.43", "O bonded to 3 In, 0.8 Å deep: 533.67", "In bonded to 5 O, 1.3 Å deep: 448.44", "O bonded to 4 In, 2.2 Å deep: 533.57", "O bonded to 4 In, 1.9 Å deep: 534.00", "In bonded to 5 O, 1.7 Å deep: 448.78"], "structure": {"about": "In Å, with z along the outward normal. The atoms with lines are numbered, and the rest of the species and the slab's nearest atoms follow.", "cell_ang": [[14.324, 0.0, 0.0], [-7.162, 12.405, 0.0], [0.0, 0.0, 27.0]], "atoms": ["Hf1 0.00 0.00 0.00", "N2 0.00 -0.39 2.04", "N3 -0.72 -1.72 -1.00", "C4 -1.61 2.86 0.34", "C5 3.16 -1.30 0.22", "N6 2.35 -0.07 -0.01", "C7 -2.74 0.77 0.55", "C8 2.72 1.02 0.92", "C9 -0.31 3.63 0.48", "O10 0.66 1.36 -1.48", "In11 -2.06 1.77 -3.51", "O12 3.48 0.70 -2.42", "H 2.66 0.26 -0.95", "C 4.66 -1.05 0.28", "H 4.97 -0.46 -0.59", "H 4.97 -0.53 1.19", "H 5.18 -2.00 0.23", "H 2.83 -1.77 1.15", "H 2.95 -1.98 -0.61", "H 2.04 1.86 0.78", "H 2.66 0.68 1.95", "H 3.73 1.38 0.71", "C 0.51 1.16 3.96", "C -0.54 0.46 3.09", "C 0.61 -1.58 2.61", "H 1.12 1.84 3.37", "H 1.17 0.45 4.46", "H 0.01 1.74 4.74", "H -1.19 -0.14 3.74", "H -1.16 1.22 2.62", "H 1.52 -1.36 3.20", "H 0.90 -2.29 1.84", "H -0.09 -2.10 3.28", "N -1.47 1.41 0.21", "H 0.35 3.59 -0.39", "H 0.27 3.26 1.34", "H -0.53 4.68 0.66", "H -2.21 3.05 1.24", "H -2.19 3.27 -0.50", "H -2.61 -0.31 0.67", "H -3.50 0.93 -0.22", "H -3.12 1.14 1.51", "C -2.86 -2.76 -0.10", "C -2.15 -1.99 -1.21", "C -0.03 -2.94 -0.57", "H -3.94 -2.74 -0.30", "H -2.67 -2.34 0.89", "H -2.56 -3.81 -0.08", "H -2.65 -1.03 -1.37", "H -2.27 -2.58 -2.13", "H -0.22 -3.76 -1.27", "H -0.37 -3.28 0.42", "H 1.05 -2.79 -0.55", "H 0.00 2.06 -1.51", "O -3.88 0.90 -2.89", "O -2.33 1.76 -5.62", "In 5.10 1.64 -3.44", "O -0.10 2.45 -4.06", "O -2.17 3.82 -2.80", "In 1.83 1.85 -3.29", "In 3.36 -1.21 -3.55", "O -1.68 -0.42 -3.87", "O 0.19 -5.97 -1.97", "H 6.93 0.78 -1.33", "H 0.51 -6.10 -1.07", "O -3.91 -3.09 -3.93", "O 1.82 -2.57 -2.93", "H -6.39 -2.82 -1.08", "O -0.53 -3.73 -3.85", "In -2.37 -4.67 -3.75", "In -3.81 -1.02 -3.76", "In 0.05 -1.60 -3.60", "O 1.73 3.98 -2.72", "O -6.12 -2.60 -1.98", "O 1.49 -0.06 -4.22", "O 6.86 0.68 -2.28", "O 5.26 -0.26 -4.43"]}, "run_times": ["the ground state of a slab in VASP, in PBEsol and then r²SCAN and then HSE06, with its answer to a field (187 atoms): 8,651 s on 16 vCPUs (AMD EPYC).", "a core hole of a slab in VASP, in PBEsol and then r²SCAN and then HSE06, 12 runs (187 atoms): 3,766 to 7,545 s each on 16 vCPUs (AMD EPYC, Intel Xeon)."]}